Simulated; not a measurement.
{"formula": "Tl2Zr3OF12", "space_group": "R-3m", "property": "surface energy and band edges", "of": {"face": "(1 0 -1 4)", "termination": "half a plane of F, with half a plane of F at 0.09 Å and F at 0.24 Å beneath it as cut"}, "method": {"name": "r²SCAN on a slab, with HSE06 for the band edges that are marked so", "program": "dft", "known_error": "In our tests on ten faces, ionisation energies were on average 0.4 eV off in HSE06 and 0.8 in r²SCAN, and up to 1.1 and 1.7 too low (MgO), and seven faces' affinities 0.3 and 0.4 eV off on average, and up to 0.9 and 1.2; the surface energy is untested."}, "notes": ["The cut isn't flat, but goes round some atoms.", "The slab is bare and stoichiometric. A learned potential (PET-OMat) chose its cut and starting positions, from which r²SCAN relaxed it, with its middle held. A reconstruction may have been missed.", "The remaining notes are on the crystal's structure and ground state.", "The gap of a halide in r²SCAN is typically 25 to 35% too narrow, by our tests."], "caution": "Some of these results are doubtful; see the notes after them.", "structure": {"cell": {"a": 7.742, "c": 29.855}, "sites": [["Tl", "3a", 0, 0, 0], ["Tl", "3b", 0, 0, 0.5], ["Tl", "6c", 0, 0, 0.1387], ["Zr", "18h", 0.1511, 0.8489, 0.2729], ["O", "6c", 0, 0, 0.2878], ["F", "18f", 0.3517, 0, 0], ["F", "18h", 0.1118, 0.8882, 0.5947], ["F", "18h", 0.1435, 0.8565, 0.2062], ["F", "18h", 0.1645, 0.8355, 0.9254]], "relaxed_in": "r²SCAN", "starting_structure": "a measured one from the Crystallography Open Database", "slab": {"atoms": 180, "thickness_A": 24.9, "surface_cell": {"a": 7.74, "b": 13.38, "gamma": 90.0}}}, "values": {"surface_energy_J_per_m2": 0.42, "ionisation_energy_eV": 7.88, "electron_affinity_eV": 3.08, "ionisation_energy_hse06_eV": 8.35, "electron_affinity_hse06_eV": 2.66, "gap_at_face_eV": 4.8, "tensile_surface_stress_averaged_over_directions_N_per_m": -0.2, "outer_atoms_move_out_from_slab_middle_A": {"F": 0.04}}, "ground_state": {"method": "r²SCAN", "program": "dft", "energy_above_hull_meV_per_atom": 0, "magnetic_order": "none"}, "notes_on_the_results": {"notes": ["Relaxing moves F atoms by up to 1.6 Å, so the values are of a face that has rearranged, and may no longer end as it was cut.", "The cut breaks 7.7 Tl–F (2.81 to 3.20 Å) and 7.7 Zr–F (2.15 to 2.16 Å) bonds per nm², besides 1.9 Tl–F (3.13 Å) contacts, for the two new faces together.", "The values leave out spin–orbit coupling, which takes the crystal's gap from 4.80 to 4.74 eV, and can move both band edges."]}, "run_times": {"this_property": ["The learned potential PET-OMat, first guess at the structure, which DFT may not use (36 atoms): 9 s on 4 vCPUs (AMD EPYC).", "The learned potential PET-OMat, screening and relaxations of candidate slabs, 5 runs: from 57 s (at most 128 atoms, 1 face) to 7.8 min (at most 200 atoms, 4 faces) on 16 vCPUs, summing to 21 min.", "r²SCAN relaxation in a fixed cell, 4 runs (6 k-points, cell with vacuum): from 73 s (108 atoms, 7 steps) to 7.0 min (180 atoms, 8 steps) on 16 vCPUs, summing to 12 min.", "r²SCAN single point, 19 runs: from 10 s (72 atoms, 4 k-points, cell with vacuum) to 4.7 min (108 atoms, 49 k-points, cell with vacuum) on 16 vCPUs, summing to 28 min.", "r²SCAN single point, 4 runs (36 atoms): from 21 s (3×3×3 k-mesh) to 69 s (30 k-points) on 4 vCPUs (Intel Xeon), summing to 3.0 min.", "r²SCAN single point with band energies, 2 runs (6 k-points, bands at 14 k-points, cell with vacuum): 2.1 min (108 atoms) and 5.7 min (180 atoms) on 16 vCPUs (Intel Xeon).", "r²SCAN single point with band energies (36 atoms, 16 k-points, bands at 1 k-point): 19 s on 4 vCPUs (Intel Xeon).", "HSE06 single point with band energies (36 atoms, 16 k-points, bands at 1 k-point): 20 s on 16 vCPUs (AMD EPYC).", "HSE06 single point, 2 runs (cell with vacuum): 72 s (72 atoms, 4 k-points) and 2.3 min (108 atoms, 2 k-points) on 16 vCPUs.", "Together these used 20 vCPU-hours.", "These runs were for 6 cuts of its faces together."]}}